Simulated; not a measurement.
{"formula": "Bi(AsF6)F2", "space_group": "P2_1/m", "property": "phonon spectrum", "method": {"name": "harmonic phonons by finite displacements in r²SCAN+rVV10", "program": "Our DFT code for the forces and phonopy 4.13 for the interpolation, with our own scripts for the force constants and sums", "known_error": "In our tests of r²SCAN, 11 of 136 crystals with a measured structure had an imaginary mode, and in 7 crystals whose lowest mode was at 20i to 73i cm⁻¹, VASP's lay within 9 cm⁻¹ of it."}, "notes": ["The force constants are from frozen waves at 8 distinct wavevectors, on a superlattice that is at least 12 Å across.", "The LO–TO splitting is from Born charges and ε∞ found by perturbation theory in our DFT code with r²SCAN.", "The optical frequencies at Γ are without the shift of the longitudinal modes.", "The zone's boundary is listed only where a wave doubles the cell.", "The dispersion's lines are in the reciprocal axes of the conventional cell, and run from Γ up to the wave that doubles the primitive cell. A point with * is interpolated, which is least sure for the lowest branches, and can make a real mode imaginary. At ζ = 0 the longitudinal modes have their shift for that direction.", "A negative frequency is an imaginary one.", "Wavevectors q are in the reciprocal axes of the conventional cell.", "The vibrations are calculated without spin–orbit coupling, which can shift them with such heavy atoms.", "The remaining notes are on the crystal's structure and ground state.", "Without spin–orbit coupling, the gap in r²SCAN+rVV10 of a compound of Pb, Bi or Po can be far wider than the real one, as it is in PbTe and Bi₂Te₃.", "With spin–orbit coupling a gap in r²SCAN+rVV10 is usually too narrow, so it needn't be nearer the real one than the gap without."], "caution": "Some of these results are doubtful; see the notes after them.", "structure": {"cell": {"a": 6.551, "b": 6.007, "c": 7.313, "beta": 109.21}, "sites": [["Bi", "2e", 0.0886, 0.25, 0.4008], ["As", "2e", 0.6837, 0.25, 0.8147], ["F", "2e", 0.4809, 0.25, 0.91], ["F", "2e", 0.5051, 0.25, 0.575], ["F", "2e", 0.8786, 0.25, 0.048], ["F", "2e", 0.9002, 0.25, 0.7224], ["F", "4f", 0.1824, 0.5163, 0.626], ["F", "4f", 0.3067, 0.0383, 0.1907]], "relaxed_in": "r²SCAN+rVV10", "starting_structure": "a guess, made by putting other elements into another crystal's structure, and relaxing or resizing it with learned potentials"}, "values": {"has_imaginary_modes": true, "most_imaginary_frequency_cm-1": -55, "most_imaginary_at": "q = (1/2, 0, 1/2)", "highest_frequency_cm-1": 774, "optical_frequencies_at_gamma_cm-1": [-29, 8, 53, 57, 75, 76, 78, 79, 79, 81, 89, 93, 117, 128, 128, 148, 164, 178, 198, 234, 234, 235, 239, 250, 258, 260, 279, 305, 322, 329, 341, 352, 352, 361, 365, 369, 371, 377, 377, 380, 385, 398, 408, 419, 425, 540, 558, 576, 596, 613, 623, 672, 676, 682, 684, 746, 754], "highest_longitudinal_frequency_at_gamma_cm-1": 774, "frequencies_at_zone_boundary_cm-1": {"q = (1/2, 0, 1/2)": [-55, 28, 33, 38, 48, 51, 57, 68, 73, 76, 82, 84, 85, 95, 102, 105, 129, 135, 148, 167, 175, 205, 229, 232, 234, 236, 252, 257, 258, 278, 304, 322, 329, 344, 349, 354, 362, 368, 372, 375, 377, 381, 383, 405, 407, 408, 421, 447, 545, 568, 582, 588, 613, 625, 674, 677, 683, 683, 753, 768], "q = (1/2, 0, 0)": [-53, 13, 24, 30, 59, 67, 67, 72, 75, 78, 79, 80, 82, 95, 103, 112, 129, 129, 148, 169, 174, 205, 230, 234, 234, 235, 250, 255, 260, 281, 304, 334, 339, 342, 344, 349, 353, 367, 377, 378, 378, 384, 388, 401, 402, 404, 417, 434, 533, 540, 580, 580, 646, 649, 676, 679, 683, 683, 759, 763], "q = (0, 0, 1/2)": [-52, 27, 34, 43, 60, 60, 70, 73, 75, 76, 80, 82, 88, 93, 103, 106, 126, 137, 148, 167, 176, 199, 232, 234, 236, 238, 248, 259, 261, 280, 305, 333, 334, 342, 344, 353, 354, 368, 374, 375, 375, 380, 382, 401, 406, 406, 417, 437, 540, 545, 580, 581, 646, 666, 675, 682, 682, 684, 753, 755], "q = (1/2, 1/2, 1/2)": [17, 17, 34, 34, 42, 42, 68, 68, 78, 78, 88, 88, 96, 96, 105, 105, 138, 138, 154, 154, 195, 195, 233, 233, 234, 234, 258, 258, 297, 297, 318, 318, 335, 335, 346, 346, 359, 359, 373, 373, 379, 379, 393, 393, 411, 411, 421, 421, 551, 551, 563, 563, 618, 618, 666, 666, 716, 716, 756, 756], "q = (0, 1/2, 1/2)": [27, 27, 42, 42, 68, 68, 73, 73, 74, 74, 82, 82, 99, 99, 103, 103, 139, 139, 159, 159, 186, 186, 234, 234, 236, 236, 256, 256, 300, 300, 326, 326, 336, 336, 344, 344, 362, 362, 377, 377, 380, 380, 386, 386, 413, 413, 418, 418, 532, 532, 565, 565, 638, 638, 666, 666, 722, 722, 752, 752], "q = (1/2, 1/2, 0)": [28, 28, 43, 43, 60, 60, 67, 67, 75, 75, 87, 87, 97, 97, 102, 102, 136, 136, 158, 158, 195, 195, 230, 230, 236, 236, 258, 258, 301, 301, 322, 322, 338, 338, 344, 344, 363, 363, 370, 370, 384, 384, 389, 389, 410, 410, 421, 421, 529, 529, 562, 562, 636, 636, 667, 667, 719, 719, 757, 757], "q = (0, 1/2, 0)": [37, 37, 45, 45, 51, 51, 65, 65, 76, 76, 83, 83, 95, 95, 99, 99, 137, 137, 165, 165, 185, 185, 231, 231, 239, 239, 257, 257, 299, 299, 318, 318, 344, 344, 354, 354, 359, 359, 375, 375, 382, 382, 391, 391, 414, 414, 419, 419, 546, 546, 565, 565, 617, 617, 666, 666, 726, 726, 750, 750]}, "dispersion_cm-1": {"(ζ, 0, 0)": {"ζ = 0": [-29, 0, 0, 0, 8, 53, 57, 75, 78, 79, 79, 80, 81, 93, 96, 128, 128, 128, 148, 164, 178, 199, 234, 234, 235, 240, 250, 258, 261, 279, 305, 329, 341, 341, 352, 352, 364, 369, 371, 377, 377, 380, 383, 398, 403, 408, 419, 427, 540, 558, 576, 596, 623, 649, 676, 679, 682, 684, 754, 765], "ζ = 1/4*": [-45, 10, 18, 21, 43, 59, 67, 70, 71, 76, 81, 83, 86, 89, 101, 119, 128, 129, 148, 169, 173, 203, 231, 234, 236, 236, 250, 256, 260, 281, 305, 330, 341, 341, 349, 350, 359, 367, 374, 377, 378, 378, 391, 396, 403, 406, 418, 431, 536, 549, 577, 587, 636, 650, 676, 679, 682, 684, 756, 765], "ζ = 1/2": [-53, 13, 24, 30, 59, 67, 67, 72, 75, 78, 79, 80, 82, 95, 103, 112, 129, 129, 148, 169, 174, 205, 230, 234, 234, 235, 250, 255, 260, 281, 304, 334, 339, 342, 344, 349, 353, 367, 377, 378, 378, 384, 388, 401, 402, 404, 417, 434, 533, 540, 580, 580, 646, 649, 676, 679, 683, 683, 759, 763]}, "(0, ζ, 0)": {"ζ = 0": [-27, 0, 0, 0, 8, 53, 57, 76, 76, 78, 79, 81, 89, 93, 99, 117, 128, 128, 148, 165, 178, 198, 234, 235, 236, 239, 258, 261, 279, 302, 322, 329, 336, 349, 352, 352, 361, 365, 371, 372, 377, 380, 385, 398, 408, 418, 419, 425, 540, 558, 576, 596, 613, 623, 672, 676, 684, 728, 746, 754], "ζ = 1/4*": [16, 24, 32, 36, 41, 53, 55, 70, 76, 82, 82, 84, 90, 91, 97, 107, 127, 142, 148, 170, 178, 195, 232, 233, 238, 239, 256, 260, 283, 308, 316, 326, 340, 349, 349, 356, 358, 363, 371, 373, 380, 382, 386, 396, 410, 417, 419, 422, 541, 555, 570, 579, 614, 621, 667, 672, 705, 730, 747, 753], "ζ = 1/2": [37, 37, 45, 45, 51, 51, 65, 65, 76, 76, 83, 83, 95, 95, 99, 99, 137, 137, 165, 165, 185, 185, 231, 231, 239, 239, 257, 257, 299, 299, 318, 318, 344, 344, 354, 354, 359, 359, 375, 375, 382, 382, 391, 391, 414, 414, 419, 419, 546, 546, 565, 565, 617, 617, 666, 666, 726, 726, 750, 750]}, "(0, 0, ζ)": {"ζ = 0": [-29, 0, 0, 0, 8, 53, 57, 75, 77, 78, 79, 79, 81, 93, 97, 128, 128, 139, 148, 164, 178, 200, 234, 234, 235, 239, 250, 258, 262, 279, 305, 329, 332, 341, 352, 352, 364, 369, 371, 377, 377, 377, 380, 398, 406, 408, 419, 433, 540, 559, 576, 596, 623, 667, 676, 682, 683, 684, 754, 754], "ζ = 1/4*": [-46, 17, 20, 38, 44, 55, 61, 73, 73, 76, 80, 82, 85, 90, 101, 120, 127, 138, 148, 165, 177, 200, 233, 234, 236, 239, 249, 259, 261, 280, 305, 331, 333, 341, 349, 351, 361, 368, 373, 373, 375, 379, 384, 399, 406, 407, 418, 435, 539, 552, 578, 587, 636, 666, 676, 682, 683, 684, 753, 755], "ζ = 1/2": [-52, 27, 34, 43, 60, 60, 70, 73, 75, 76, 80, 82, 88, 93, 103, 106, 126, 137, 148, 167, 176, 199, 232, 234, 236, 238, 248, 259, 261, 280, 305, 333, 334, 342, 344, 353, 354, 368, 374, 375, 375, 380, 382, 401, 406, 406, 417, 437, 540, 545, 580, 581, 646, 666, 675, 682, 682, 684, 753, 755]}}, "density_of_states": {"bin_width_cm-1": 40, "percent_of_modes": [5, 11, 10, 5, 4, 7, 4, 4, 9, 12, 7, 0, 0, 3, 4, 3, 4, 3, 3, 1], "percent_imaginary": 1.0}, "mean_frequency_cm-1": null, "zero_point_energy_meV_per_atom": null, "vibrational_entropy_J_per_K_mol_atoms": null, "isochoric_heat_capacity_J_per_K_mol_atoms": null}, "ground_state": {"method": "r²SCAN+rVV10", "program": "our DFT code", "energy_above_hull_meV_per_atom": 0, "magnetic_order": "none"}, "notes_on_the_results": {"notes": ["There are imaginary modes at 4 of the 8 wavevectors that were calculated. The lowest calculated mode is 55i cm⁻¹ at q = (1/2, 0, 1/2). It has 80% of its kinetic energy on F and 13% on As. F moves furthest. So the crystal would distort at 0 K, unless zero-point motion prevents it. Heat can make such a structure stable, which harmonic phonons can't show.", "The sums over the modes don't count as values, since they need every mode to be real. With every imaginary mode, which is 1.0% of all, taken as a real one of the same size, the sums over the zone give a mean frequency of 309 cm⁻¹, a zero-point energy of 57.4 meV per atom, and at 298 K an entropy of 25.9 and a heat capacity of 20.0 J/(K·mol of atoms). The lowest gap in the spectrum runs from 205 to 229 cm⁻¹."]}, "run_times": {"this_property": ["Our DFT code, r²SCAN+rVV10 single point (20 atoms, 48 k-points): 20 s on 4 vCPUs (AMD EPYC).", "Our DFT code, r²SCAN+rVV10 single point, 150 runs: from 7 s (20 atoms, 48 k-points) to 24 s (40 atoms, 24 k-points) on 16 vCPUs (AMD EPYC), summing to 39 min.", "Our DFT code, r²SCAN DFPT permittivity and Born charges with their ground state (20 atoms, 36 k-points, further k-points of its own for the field's response): 14 s on 16 vCPUs (AMD EPYC).", "phonopy, phonon spectrum and thermal properties from given force constants (20 atoms): 7 s on 4 vCPUs (AMD EPYC).", "phonopy, phonon density of states from given force constants (20 atoms): 3 s on 4 vCPUs (AMD EPYC).", "phonopy, phonon dispersion from given force constants (20 atoms): 2 s on 4 vCPUs (AMD EPYC).", "Together these used 10 vCPU-hours."]}}